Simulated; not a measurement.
{"formula": "CsPbPS4", "space_group": "Pnma", "property": "relaxed structure and formation energy", "method": {"name": "r²SCAN+rVV10", "program": "dft", "known_error": "On compounds with a large volume per atom in our tests, it missed measured formation enthalpies by 0.06 eV per atom and volumes by 1.7% on average. Its competing phases and elements may have used any of our builds. Put on one zero, their energies agreed within 0.13 meV per atom in nine of ten, but about one magnetic run in fifty ended in another state."}, "notes": ["The values with spin–orbit coupling rest on a further run, with no atom moved. All the others leave it out. In our tests on four compounds of Pb, formation energies lay 0.12 eV per atom below measured enthalpies on average without the coupling, and 0.03 below with it.", "The hull is built from a list of measured and predicted phases of these elements, in the same method. Most of those were relaxed by a learned potential and then loosely by DFT, which in a few left the potential's cell as it was.", "Without spin–orbit coupling, which lowers free atoms of Tl, Pb, Bi and Po, the cohesive energy is too high.", "A label such as S1 counts that element's sites, in the structure's order.", "The formation energy is relative to bcc Cs, fcc Pb, black P (measured enthalpies usually start from red P or else from white P, which lies higher) and orthorhombic S₈.", "Our list of phases has no other structure of this formula, so none was compared.", "The gap in r²SCAN+rVV10 is typically 20 to 30% too narrow, by our tests.", "With spin–orbit coupling a gap in r²SCAN+rVV10 is usually too narrow, so it needn't be nearer the real one than the gap without."], "caution": "Some of these results are doubtful; see the notes after them.", "values": {"formation_energy_eV_per_atom": -0.859, "energy_above_hull_meV_per_atom": 0, "cohesive_energy_eV_per_atom": 3.68, "band_gap_eV": 2.69, "gap_is_direct": true, "least_direct_gap_eV": 2.69, "density_g_per_cm3": 4.3, "volume_Å3_per_atom": 27.58, "magnetic_order": "none", "formation_energy_with_spin_orbit_eV_per_atom": -0.821, "band_gap_with_spin_orbit_eV": 2.47, "least_direct_gap_with_spin_orbit_eV": 2.47, "dimensions_of_bonding": 3, "is_polar": false, "nearest_neighbours_Å": {"P–S": 2.03, "Pb–S": 2.9, "Cs–S": 3.45}, "neighbours": {"Cs": "11 S at 3.45 to 4.26 Å", "Pb": "6 S at 2.90 to 3.15 Å [3 more S at 3.49 to 3.58 Å]", "P": "4 S (1 at 2.03, 2 at 2.05 and 1 at 2.06 Å)", "S1": "1 P at 2.06 Å, 1 Pb at 2.90 Å (P–S–Pb 89°) and 1 Cs at 3.45 Å", "S2": "1 P at 2.03 Å, 1 Pb at 2.94 Å (P–S–Pb 88°) and 4 Cs (2 at 3.50, 1 at 4.00 and 1 at 4.04 Å)", "S3": "1 P at 2.05 Å, 2 Pb at 3.02 and 3.15 Å and 3 Cs (1 at 3.59, 1 at 3.67 and 1 at 4.26 Å)"}, "shortest_distances_of_other_pairs_Å": {"Pb–P": 3.42, "Cs–P": 3.87}, "lowest_mixture_of_other_formulas": [{"formula": "Pb2P2S6", "space_group": "P2_1/c", "share_of_atoms": 0.408, "formation_energy_eV_per_atom": -0.554, "structure_is_from": "the Materials Project"}, {"formula": "Cs4P2S9", "space_group": "C2/c", "share_of_atoms": 0.306, "formation_energy_eV_per_atom": -0.973, "structure_is_by_analogy": true}, {"formula": "Cs3PS4", "space_group": "Pnma", "share_of_atoms": 0.163, "formation_energy_eV_per_atom": -1.246, "structure_is_from": "OQMD"}, {"formula": "PbS", "space_group": "Fm-3m", "share_of_atoms": 0.122, "formation_energy_eV_per_atom": -0.671, "structure_is_from": "the Materials Project"}], "energy_above_that_mixture_meV_per_atom": -50}, "measured": ["Measured at an unlisted temperature: a = 18.185 Å, b = 6.809 Å and c = 6.352 Å (Zeitschrift für Kristallographie - New Crystal Structures 220, 127, 2005; COD 8102896). The relaxed volume is 1.8% smaller. In the measured cell, the relaxed fractional coordinates put every atom within 0.17 Å of its measured place.", "Measured: volume 28.09 Å³/atom (293 K, diffraction)."], "structure": {"cell": {"a": 17.941, "b": 6.77, "c": 6.357}, "sites": [["Cs", "4c", 0.2066, 0.25, 0.0453], ["Pb", "4c", 0.484, 0.25, 0.7907], ["P", "4c", 0.4057, 0.25, 0.2815], ["S", "4c", 0.0181, 0.25, 0.1544], ["S", "4c", 0.3439, 0.25, 0.5492], ["S", "8d", 0.1169, 0.5055, 0.6028]], "relaxed_in": "r²SCAN+rVV10", "before_relaxation": {"source": "a measured one from the Crystallography Open Database", "space_group": "Pnma", "cell": {"a": 18.185, "b": 6.809, "c": 6.352}, "sites": [["Cs", "4c", 0.2042, 0.25, 0.07], ["Pb", "4c", 0.4848, 0.25, 0.791], ["P", "4c", 0.4045, 0.25, 0.282], ["S", "4c", 0.016, 0.25, 0.1584], ["S", "4c", 0.3461, 0.25, 0.5538], ["S", "8d", 0.1184, 0.5058, 0.606]]}}, "notes_on_the_results": {"notes": ["DFT reaches this structure both by itself and after a learned potential has taken the relaxation's first steps. Its relaxation looked for no distortion of lower symmetry, except any that an order of spins or orbitals brings. A separate calculation of its harmonic phonons, in the same method, gave an imaginary mode. That may mean that the crystal would distort at 0 K. These values are for the structure as given.", "Through its 6 S, Pb shares edges with 2 Pb and 2 P, and corners with 2 P. Through its 4 S, P shares edges with 2 Pb, and corners with 2 Pb. That count leaves out Cs.", "No moments survive from a start with parallel spins.", "The band gap is direct, at the zone-boundary point k = (0, 0, 0.5). The valence bands are as high at the zone-boundary point k = (0.5, 0, 0.5), to within 0.01 eV. Here k is in the reciprocal axes of the conventional cell."]}, "run_times": {"relaxation_and_ground_state": ["The learned potential PET-MAD, first guess at the structure, which DFT may not use (28 atoms): 12 s on 4 vCPUs (AMD EPYC).", "r²SCAN+rVV10 single point, 3 runs (28 atoms): from 11 s to 16 s (both of those: 12 k-points, spin-polarised) on 16 vCPUs (AMD EPYC), summing to 40 s.", "r²SCAN+rVV10 single point (28 atoms, 12 k-points): 20 s on 4 vCPUs (AMD EPYC).", "r²SCAN+rVV10 relaxation, 2 runs (28 atoms, 12 k-points): 15 s (5 steps) and 17 s (8 steps) on 16 vCPUs (AMD EPYC).", "r²SCAN+rVV10 single point with band energies, 3 runs (28 atoms, 12 k-points): from 10 s (bands at 6 k-points) to 18 s (bands at 20 k-points) on 16 vCPUs (AMD EPYC), summing to 40 s.", "r²SCAN+rVV10+SOC single point with band energies, 2 runs (28 atoms, 12 k-points): 35 s (bands at 12 k-points) and 43 s (with a search for the band edges over many further k-points) on 16 vCPUs (AMD EPYC).", "Together these used 53 vCPU-minutes."]}}